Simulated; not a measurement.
{"material": "P6/mmm NbAu₂(10-11) on Pm-3m MgAg(110)", "family": "joints between two conductors", "design": {"substrate": "MgAg", "film": "NbAu2", "fit": 1}, "method": "One abrupt interface between two stoichiometric slabs in vacuum, at 0 K, with the film strained to the substrate. Each crystal was relaxed beforehand in r²SCAN+rVV10 in VASP. The learned potential PET-MAD ranked its faces and endings, and with D3 chose the arrangement, and but for a ferromagnet set the film's thinning and inner displacements and each slab's far face, which DFT holds as they are. r²SCAN+rVV10 in our DFT code (PAW, 480 eV, dipole correction) relaxed up to 6 Å on each side of the interface, and the same atoms of each slab alone, for up to three pairs of endings. The values are those of the pair with the highest work of separation less what its two cuts cost in the potential.", "check_against_measurements": {"summary": "The works were compared with published values for 30 pairs. The 6 pairs of solid elements, whose values rest on estimated surface energies, were 0.27 J/m² off (root mean square), but the 24 of a metal on a carbide, nitride or boride, mostly measured as liquid drops and then raised by 28% (the median by which the solid metals' calculated surface energies exceed their liquids' measured surface tensions), were 1.3 J/m² too high on average, and their differences hardly beat predicting none (1.15 against 1.26 J/m²). The work functions of 41 faces, nearly all of elements, were 0.31 eV off, and 0.11 eV too low on average. Works between other compounds, and the distance, are unchecked. About a fifth of the library was added after this comparison: most of its magnets, ordered alloys and semimetals, every crystal of over 24 atoms, and those with Pr, Nd or a noble gas.", "properties": {"work of separation": {"bar": "missed, with an error in a change of 1.18 J/m², against a bar of 0.45 and 1.44 for predicting no change", "least_change_taken_as_resolved": "1.45 J/m²"}, "contact potential": {"bar": "missed, with an error in a change of 0.41 eV, against a bar of 0.30 and 0.82 for predicting no change", "least_change_taken_as_resolved": "0.45 eV"}}}, "warnings": ["Nothing tests whether the two crystals would react, or whether this interface could be grown. Other faces, endings or oxygen contents can give very different values."], "substrate": {"formula": "MgAg", "space_group": "Pm-3m", "lattice_lengths_A": [3.286, 3.286, 3.286], "face": "(110)", "cells_in_the_ending": 1, "outer_planes_before_relaxing": "MgAg, MgAg at 2.3 Å", "bare_work_function_eV": 4.16}, "film": {"formula": "NbAu2", "space_group": "P6/mmm", "lattice_lengths_A": [4.65, 4.65, 2.733], "face": "(10-11)", "cells_in_the_ending": 1, "outer_planes_before_relaxing": "Au, Nb at 0.4 Å, Au at 0.8 Å, Au at 2.3 Å", "bare_work_function_eV": 4.75}, "fit": "2 cells of NbAu₂(10-11) on 3 of MgAg(110), with [1-210] along [1-10], in 45.8 Å² and 66 atoms; the film is strained by +1.3% and −0.1% in the plane and −0.5% along its normal", "values": {"work_of_separation_J_per_m2": 2.79, "shortest_distance_across_A": 2.6, "contact_potential_eV": 0.59}, "standard_errors": {}, "definitions": {"work_of_separation_J_per_m2": "The energy to part the interface into two relaxed slabs, with the film still strained.", "shortest_distance_across_A": "The shortest distance between an atom of the substrate and one of the film.", "contact_potential_eV": "The film's work function less the substrate's, on the bare faces that join."}, "search": ["the learned potential PET-MAD, with D3's dispersion, relaxed 32 placings, and has a work of separation of 3.08 J/m² for this one", "MgAg ends, before relaxing and in one cell of its face, in MgAg, MgAg at 2.3 Å", "NbAu₂ ends, before relaxing and in one cell of its face, in Au, Nb at 0.4 Å, Au at 0.8 Å, Au at 2.3 Å"], "other_endings": [], "bonding": "shortest distance across 2.60 Å (Au–Mg, the film's atom first); contacts within 1.17 times their covalent radii and 0.7 Å of both atoms' shortest: Au–Mg 13.1 per nm² at 2.60–3.00 Å, Au–Ag 13.1 per nm² at 2.70–3.07 Å, Nb–Mg 8.7 per nm² at 2.98–3.36 Å, Nb–Ag 8.7 per nm² at 2.99–3.41 Å", "structure": {"cell_A": [[0.0, 4.647, 0.0], [-9.857, 0.0, 0.0], [0.0, 0.0, 38.4]], "symbols": "Mg Ag Mg Ag Mg Ag Mg Ag Mg Ag Mg Ag Mg Ag Mg Ag Mg Ag Mg Ag Mg Ag Mg Ag Mg Ag Mg Ag Mg Ag Au Nb Au Au Nb Au Au Nb Au Au Nb Au Au Nb Au Au Nb Au Au Nb Au Au Nb Au Au Nb Au Au Nb Au Au Nb Au Au Nb Au", "substrate_atoms": 30, "positions_from_the_learned_potential_A": [[-6.57, 0.0, 7.58], [-4.93, 2.32, 7.8], [-6.57, 2.32, 10.01], [-4.93, 4.65, 9.94], [-6.57, 0.0, 12.28], [-4.93, 2.32, 12.28], [-6.57, 2.33, 14.56], [-4.9, 0.01, 14.57], [-6.6, 0.01, 16.76], [-4.89, 2.36, 16.87], [-3.28, 0.0, 7.58], [-1.64, 2.32, 7.8], [-3.29, 2.32, 10.01], [-1.64, 4.65, 9.94], [-3.29, 0.0, 12.28], [-1.64, 2.32, 12.28], [-3.32, 2.33, 14.52], [-1.62, 0.01, 14.65], [-3.23, 0.04, 17.0], [-1.83, 2.36, 16.71], [-9.86, 0.0, 7.58], [-8.21, 2.32, 7.8], [-9.86, 2.32, 10.01], [-8.21, 4.65, 9.94], [0.0, 0.0, 12.28], [-8.21, 2.32, 12.28], [-9.83, 2.33, 14.62], [-8.26, 0.01, 14.59], [-0.02, 0.03, 17.0], [-8.05, 2.33, 16.95], [-8.31, 2.39, 30.82], [-0.29, 0.07, 30.27], [-2.05, 2.39, 30.27], [-9.84, 2.39, 28.53], [-1.86, 0.07, 28.24], [-8.66, 0.07, 27.86], [-1.57, 2.4, 26.3], [-8.41, 2.4, 25.95], [-0.46, 0.08, 25.58], [-3.14, 2.4, 24.08], [-0.11, 2.4, 23.72], [-2.03, 0.07, 23.36], [-9.74, 0.08, 21.78], [-1.71, 2.4, 21.45], [-8.54, 2.4, 21.13], [-1.55, 0.07, 19.35], [-3.31, 2.39, 19.35], [-0.16, 2.39, 18.85], [-3.38, 0.07, 30.82], [-5.22, 2.4, 30.27], [-6.98, 0.07, 30.27], [-4.91, 0.07, 28.53], [-6.79, 2.4, 28.24], [-3.74, 2.39, 27.86], [-6.5, 0.07, 26.3], [-3.49, 0.08, 25.95], [-5.38, 2.4, 25.58], [-8.07, 0.07, 24.08], [-5.03, 0.08, 23.73], [-6.96, 2.4, 23.35], [-4.79, 2.4, 21.78], [-6.65, 0.08, 21.47], [-3.59, 0.08, 21.14], [-6.46, 2.39, 19.39], [-8.21, 0.08, 19.39], [-5.1, 0.06, 18.87]], "relaxed_positions_A": [[-6.57, 0.0, 7.58], [-4.93, 2.32, 7.8], [-6.57, 2.32, 10.01], [-4.93, 4.65, 9.94], [-6.57, 0.0, 12.28], [-4.93, 2.32, 12.28], [-6.58, 2.33, 14.59], [-4.9, 0.01, 14.57], [-6.58, 0.02, 16.77], [-4.89, 2.36, 16.95], [-3.28, 0.0, 7.58], [-1.64, 2.32, 7.8], [-3.29, 2.32, 10.01], [-1.64, 4.65, 9.94], [-3.29, 0.0, 12.28], [-1.64, 2.32, 12.28], [-3.32, 2.33, 14.56], [-1.63, 0.01, 14.63], [-3.23, 0.03, 17.04], [-1.81, 2.35, 16.74], [-9.86, 0.0, 7.58], [-8.21, 2.32, 7.8], [-9.86, 2.32, 10.01], [-8.21, 4.65, 9.94], [0.0, 0.0, 12.28], [-8.21, 2.32, 12.28], [-9.83, 2.34, 14.63], [-8.27, 0.01, 14.61], [-0.03, 0.03, 17.05], [-8.06, 2.34, 17.02], [-8.32, 2.39, 30.88], [-0.3, 0.07, 30.33], [-2.07, 2.39, 30.34], [-9.85, 2.38, 28.6], [-1.87, 0.07, 28.31], [-8.68, 0.06, 27.93], [-1.58, 2.39, 26.36], [-8.43, 2.39, 26.02], [-0.47, 0.07, 25.64], [-3.15, 2.39, 24.14], [-0.08, 2.39, 23.82], [-2.04, 0.07, 23.4], [-9.72, 0.07, 21.85], [-1.71, 2.39, 21.53], [-8.55, 2.39, 21.17], [-1.53, 0.06, 19.43], [-3.23, 2.38, 19.44], [-0.19, 2.38, 18.91], [-3.39, 0.06, 30.88], [-5.23, 2.39, 30.33], [-6.99, 0.06, 30.34], [-4.92, 0.06, 28.6], [-6.8, 2.39, 28.31], [-3.75, 2.39, 27.93], [-6.51, 0.07, 26.36], [-3.5, 0.07, 26.02], [-5.39, 2.39, 25.64], [-8.08, 0.07, 24.14], [-5.01, 0.07, 23.82], [-6.96, 2.39, 23.39], [-4.78, 2.39, 21.85], [-6.65, 0.07, 21.53], [-3.61, 0.06, 21.17], [-6.45, 2.39, 19.45], [-8.15, 0.06, 19.47], [-5.12, 0.06, 18.92]], "largest_force_eV_per_A": 0.028}, "run_times": ["structure search with the learned potential PET-MAD and D3 (66 atoms): 74 s on 16 vCPUs (AMD EPYC).", "r²SCAN+rVV10 relaxation of a slab in our DFT code, 3 runs (30 to 66 atoms): 67 to 104 s each on 16 vCPUs (AMD EPYC, Intel Xeon).", "r²SCAN+rVV10 single point of a slab in our DFT code, 3 runs (30 to 66 atoms): 24 to 145 s each on 16 vCPUs (AMD EPYC, Intel Xeon)."]}